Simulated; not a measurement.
{"material": "amorphous SiO₂/largely crystalline HfO₂ with an oxide layer of 75% Ba and 25% Mg", "family": "dipole layers between amorphous silica and largely crystalline hafnia", "design": {"dopant": "Ba", "codopant": "Mg", "share": 25}, "added_cations_1e14_per_cm2": {"Ba": 5.44, "Mg": 1.81}, "method": "Learned potentials made this structure. NEP89 quenched the two films, and PET-MAD relaxed them, and then, with every mass set to 25 u, melted the middle of the stack at 5000 K, held it at 3200 K for 4.5 ps, cooled it to 1400 K in 9 ps and then to 100 K, and relaxed it. r²SCAN at 500 eV (PAW, Γ point, dipole correction) then relaxed it for up to 12 steps, towards 0.12 eV/Å. Atoms tagged 0 stayed where the potentials put them, and those tagged 2 moved as one body. The undoped stacks' and crystalline oxides' values were calculated beforehand in the DFT code, with the same PAW files. A threshold shift is the vacuum step of a blank, which is the same stack with a layer of HfO₂, less this stack's.", "check_against_measurements": "This method missed its check: for six elements, differences between mean shifts were 0.32 V off, where 0.25 was allowed and predicting no change gives 0.44. That supports a large change's direction, and not its size. The other quantities are unchecked. No measured shift was compared for Ba.", "limits": "There is no silicon channel, gate metal or fixed charge, and the layer was put at the interface by hand. The potentials have no explicit long-range electrostatics. PET-MAD's energies favour large dipoles more than r²SCAN's do, so it probably exaggerates differences between layers. The slab's free faces can set its gap. The melt's height is fixed by an assumed volume for each oxide, which the added thickness mostly repeats.", "note": "This is one small glass. Its step scatters from glass to glass by 0.6 to 1.2 V, depending on the layer, so only the mean of many is a prediction. A state's shares are as the DFT code divides it among the atoms, and another division would give other shares.", "zero_of_the_shifts": "The blank only adds HfO₂ to HfO₂, which should shift nothing, yet its vacuum step lies 0.26 ± 0.05 V from that of the stack with no layer, for an unknown cause. So the zero of these shifts is unsure by about that much, and those from the blank were mostly more negative than the measured ones.", "threshold_shift_of_all_cells_V": {"mean": -1.314, "standard_error": 0.082, "cells": 126, "mean_from_the_stack_with_no_layer": -1.048}, "r2SCAN": {"vacuum_step_hafnia_less_silica_eV": -1.515, "slab_gap_eV": 3.94, "highest_filled_state_shares": {"O": 0.93, "Si": 0.04, "Hf": 0.0, "Mg": 0.0, "Ba": 0.03}, "lowest_empty_state_shares": {"O": 0.4, "Si": 0.0, "Hf": 0.6, "Mg": 0.0, "Ba": 0.0}, "threshold_shift_V": 0.014, "largest_force_left_eV_per_angstrom": 0.07, "dopants": {"Ba": {"effective_coordination_number": 4.97, "oxygen_bond_angstrom": 2.651, "share_of_its_oxygens_on_Si": 0.61, "share_of_its_oxygens_on_Hf": 0.54}, "Mg": {"effective_coordination_number": 4.6, "oxygen_bond_angstrom": 2.022, "share_of_its_oxygens_on_Si": 0.12, "share_of_its_oxygens_on_Hf": 0.88}}, "Si_O_Si_bridges": 43, "oxygens_on_one_Si": 10, "O_O_bonds": 0}, "structure_from_the_learned_potentials": {"cell_angstrom": [10.5, 10.5, 29.0], "elements": "O Si O O O O Si O O O Si O O O Si O O Si O Si O Si O O O Si O Si Si O Si Si O O O O Si O O O O O Si O O O O O Si Si Si Si O O O O O O O O Si O O Si Si Si O O Si O Si O O Hf O Hf Hf Hf Hf O Hf O Hf Hf O O Hf O Hf O Hf O Hf O O Hf O O O Hf O Hf O O O O O O O O O O Hf O O O O O O O O O O O Hf Hf Hf O Hf O O Hf O O O O Hf O Hf O Hf O O O O Mg Ba Mg Ba O O Ba O O Ba O O Ba Ba O", "tags": "0101000010011010010001010111010000100011110111101101010110111110100100111122112212211212121122221111122122211221212221111222122111121211122221211111111111111111", "positions_angstrom": [[2.121, 7.28, 5.05], [6.702, 9.242, 9.55], [10.264, 1.556, 7.785], [9.908, 4.74, 14.55], [2.691, 8.242, 7.539], [8.355, 8.876, 6.604], [4.831, 10.38, 5.933], [0.05, 10.174, 5.824], [7.35, 3.806, 10.485], [6.27, 8.581, 8.172], [0.687, 0.964, 6.561], [8.794, 10.044, 11.695], [1.381, 2.829, 9.872], [10.127, 7.461, 5.421], [0.773, 6.857, 11.072], [0.096, 8.623, 7.836], [5.405, 4.219, 6.199], [4.662, 4.84, 9.73], [1.073, 3.748, 7.389], [0.381, 2.865, 8.544], [3.674, 9.359, 5.355], [8.92, 3.54, 10.622], [3.021, 3.514, 5.526], [7.425, 8.153, 10.523], [0.8, 4.905, 5.066], [6.124, 2.91, 11.062], [7.281, 4.768, 14.066], [4.044, 3.705, 13.107], [0.868, 6.426, 5.633], [5.01, 3.221, 9.951], [1.425, 3.586, 5.814], [3.498, 0.993, 8.156], [4.831, 1.484, 5.459], [4.603, 10.494, 7.526], [7.731, 10.5, 9.373], [6.742, 6.724, 6.442], [9.913, 8.779, 6.374], [4.023, 2.496, 7.758], [3.385, 0.733, 9.737], [3.082, 8.888, 13.901], [9.792, 7.463, 11.171], [9.282, 4.262, 12.034], [6.857, 8.356, 6.686], [3.04, 4.817, 9.486], [1.554, 7.421, 12.397], [9.67, 3.806, 9.205], [5.018, 5.611, 11.042], [1.055, 6.288, 7.252], [2.193, 8.95, 12.521], [8.727, 4.122, 13.638], [1.317, 7.613, 8.142], [8.568, 8.393, 11.701], [0.813, 2.128, 5.411], [8.025, 8.011, 13.124], [2.126, 0.716, 7.303], [4.139, 0.548, 12.386], [2.799, 3.708, 11.988], [6.137, 9.443, 5.69], [9.238, 1.911, 10.778], [1.438, 7.393, 9.709], [4.024, 10.35, 10.952], [0.964, 5.251, 11.035], [3.184, 8.966, 11.208], [5.452, 5.758, 6.813], [8.146, 0.715, 10.781], [3.242, 7.932, 6.021], [4.287, 6.706, 6.206], [5.419, 9.712, 10.402], [4.372, 2.923, 6.215], [5.309, 5.519, 8.419], [2.085, 4.156, 10.58], [8.592, 2.519, 13.82], [3.091, 1.472, 18.785], [9.543, 3.439, 19.8], [2.523, 3.282, 21.929], [4.274, 4.696, 22.415], [4.262, 5.302, 18.429], [9.492, 8.65, 19.82], [4.273, 9.943, 22.429], [6.028, 5.808, 22.135], [6.189, 8.326, 19.833], [9.522, 3.278, 21.933], [0.773, 4.693, 22.415], [6.012, 5.763, 15.363], [3.635, 2.532, 14.157], [2.523, 0.556, 22.133], [2.359, 8.507, 19.766], [4.272, 8.569, 23.9], [7.574, 0.391, 18.346], [7.769, 3.32, 23.888], [4.298, 0.049, 18.044], [7.721, 4.471, 20.305], [9.524, 2.027, 23.517], [2.522, 8.53, 21.945], [4.27, 3.324, 23.886], [0.774, 9.941, 22.429], [4.369, 0.39, 16.066], [7.717, 9.805, 20.328], [9.242, 9.671, 18.142], [0.978, 5.748, 18.513], [5.487, 3.205, 12.511], [7.775, 4.694, 22.419], [0.773, 6.128, 23.946], [4.358, 5.644, 16.521], [4.274, 0.885, 23.945], [6.02, 3.283, 21.931], [6.021, 8.531, 21.945], [5.562, 6.597, 19.204], [6.054, 4.17, 18.16], [0.774, 0.884, 23.947], [0.776, 3.322, 23.886], [7.722, 0.697, 16.472], [2.524, 7.275, 23.524], [5.734, 1.327, 18.892], [7.779, 6.127, 23.949], [9.523, 0.55, 22.138], [6.025, 0.556, 22.135], [0.802, 4.553, 20.331], [9.601, 4.71, 18.234], [2.663, 9.345, 18.003], [0.515, 2.158, 19.435], [9.525, 5.806, 22.131], [9.521, 8.527, 21.944], [4.273, 6.129, 23.944], [6.206, 3.073, 19.765], [7.772, 9.941, 22.431], [6.024, 2.031, 23.516], [4.278, 9.392, 20.162], [2.33, 2.965, 19.783], [8.114, 2.107, 19.309], [0.503, 7.358, 19.583], [2.524, 2.032, 23.515], [4.334, 5.093, 13.885], [2.522, 5.808, 22.13], [8.01, 7.35, 19.512], [2.839, 6.672, 19.02], [3.255, 0.481, 14.384], [7.774, 0.882, 23.95], [9.525, 7.274, 23.524], [0.774, 8.569, 23.9], [6.025, 7.277, 23.526], [0.8, 9.753, 20.315], [7.769, 8.568, 23.902], [4.285, 4.004, 20.178], [2.399, 4.233, 18.22], [7.459, 5.696, 18.578], [7.968, 8.672, 15.578], [9.44, 5.385, 16.294], [5.394, 7.534, 12.356], [6.107, 9.377, 18.109], [0.558, 6.415, 16.736], [0.789, 0.598, 17.426], [1.288, 10.228, 12.56], [7.614, 6.094, 16.594], [2.365, 6.508, 14.969], [6.759, 1.417, 11.281], [1.543, 0.859, 15.101], [0.484, 1.987, 13.048], [6.403, 2.142, 14.95], [5.822, 7.545, 14.878]]}, "structure_after_r2SCAN": {"cell_angstrom": [10.5, 10.5, 29.0], "elements": "O Si O O O O Si O O O Si O O O Si O O Si O Si O Si O O O Si O Si Si O Si Si O O O O Si O O O O O Si O O O O O Si Si Si Si O O O O O O O O Si O O Si Si Si O O Si O Si O O Hf O Hf Hf Hf Hf O Hf O Hf Hf O O Hf O Hf O Hf O Hf O O Hf O O O Hf O Hf O O O O O O O O O O Hf O O O O O O O O O O O Hf Hf Hf O Hf O O Hf O O O O Hf O Hf O Hf O O O O Mg Ba Mg Ba O O Ba O O Ba O O Ba Ba O", "tags": "0101000010011010010001010111010000100011110111101101010110111110100100111122112212211212121122221111122122211221212221111222122111121211122221211111111111111111", "positions_angstrom": [[2.121, 7.28, 5.05], [6.742, 9.188, 9.555], [10.264, 1.556, 7.785], [9.968, 4.477, 14.572], [2.691, 8.242, 7.539], [8.355, 8.876, 6.604], [4.831, 10.38, 5.933], [0.05, 10.174, 5.824], [7.425, 3.769, 10.539], [6.27, 8.581, 8.172], [0.687, 0.964, 6.561], [8.859, 9.983, 11.632], [1.412, 2.746, 9.838], [10.127, 7.461, 5.421], [0.804, 6.722, 11.067], [0.096, 8.623, 7.836], [5.405, 4.219, 6.199], [4.731, 4.752, 9.713], [1.073, 3.748, 7.389], [0.381, 2.865, 8.544], [3.674, 9.359, 5.355], [8.989, 3.465, 10.625], [3.021, 3.514, 5.526], [7.503, 8.092, 10.488], [0.8, 4.905, 5.066], [6.186, 2.853, 11.029], [7.336, 4.251, 14.072], [4.049, 3.501, 13.108], [0.868, 6.426, 5.633], [5.132, 3.135, 9.856], [1.425, 3.586, 5.814], [3.498, 0.993, 8.156], [4.831, 1.484, 5.459], [4.603, 10.494, 7.526], [7.75, 10.452, 9.327], [6.742, 6.724, 6.442], [9.913, 8.779, 6.374], [4.023, 2.496, 7.758], [3.405, 0.66, 9.739], [3.11, 8.752, 13.842], [9.829, 7.325, 11.28], [9.39, 4.047, 12.076], [6.857, 8.356, 6.686], [3.107, 4.728, 9.526], [1.713, 7.15, 12.358], [9.702, 3.817, 9.211], [5.144, 5.446, 11.05], [1.055, 6.288, 7.252], [2.218, 8.728, 12.465], [8.855, 3.784, 13.661], [1.317, 7.613, 8.142], [8.623, 8.336, 11.694], [0.813, 2.128, 5.411], [7.997, 8.028, 13.106], [2.126, 0.716, 7.303], [4.124, 0.409, 12.386], [2.81, 3.54, 11.98], [6.137, 9.443, 5.69], [9.308, 1.829, 10.644], [1.405, 7.337, 9.704], [4.043, 10.235, 10.932], [0.968, 5.119, 10.967], [3.235, 8.837, 11.168], [5.452, 5.758, 6.813], [8.217, 0.647, 10.717], [3.242, 7.932, 6.021], [4.287, 6.706, 6.206], [5.482, 9.658, 10.436], [4.372, 2.923, 6.215], [5.309, 5.519, 8.419], [2.123, 4.048, 10.578], [8.866, 2.168, 13.765], [3.105, 0.978, 18.759], [9.556, 2.935, 19.75], [2.533, 2.735, 21.887], [4.283, 4.15, 22.373], [4.283, 4.812, 18.394], [9.509, 8.176, 19.77], [4.283, 9.397, 22.386], [6.037, 5.262, 22.093], [6.212, 7.837, 19.782], [9.532, 2.732, 21.891], [0.783, 4.147, 22.373], [6.035, 5.302, 15.322], [3.688, 2.335, 14.173], [2.532, 0.01, 22.09], [2.371, 8.016, 19.721], [4.282, 8.023, 23.858], [7.581, -0.085, 18.249], [7.779, 2.774, 23.846], [4.322, -0.432, 18.032], [7.734, 3.956, 20.268], [9.534, 1.481, 23.475], [2.532, 7.984, 21.903], [4.279, 2.778, 23.844], [0.784, 9.395, 22.386], [4.405, 0.028, 16.086], [7.736, 9.308, 20.279], [9.267, 9.208, 18.083], [1.008, 5.264, 18.499], [5.457, 3.013, 12.446], [7.785, 4.147, 22.376], [0.782, 5.582, 23.904], [4.4, 5.263, 16.509], [4.283, 0.338, 23.903], [6.03, 2.737, 21.889], [6.03, 7.985, 21.903], [5.578, 6.097, 19.203], [6.044, 3.674, 18.133], [0.784, 0.337, 23.905], [0.786, 2.776, 23.844], [7.694, 0.205, 16.369], [2.533, 6.728, 23.482], [5.755, 0.806, 18.905], [7.788, 5.581, 23.906], [9.533, 0.004, 22.095], [6.035, 0.01, 22.092], [0.815, 4.046, 20.294], [9.633, 4.22, 18.205], [2.681, 8.856, 17.947], [0.533, 1.668, 19.369], [9.534, 5.26, 22.088], [9.531, 7.981, 21.902], [4.283, 5.583, 23.902], [6.215, 2.569, 19.722], [7.782, 9.395, 22.388], [6.033, 1.485, 23.474], [4.291, 8.891, 20.124], [2.345, 2.476, 19.739], [8.13, 1.632, 19.187], [0.519, 6.866, 19.57], [2.534, 1.486, 23.472], [4.348, 4.896, 13.85], [2.532, 5.262, 22.088], [8.036, 6.868, 19.438], [2.857, 6.188, 18.983], [3.351, 0.296, 14.432], [7.783, 0.336, 23.908], [9.534, 6.728, 23.482], [0.783, 8.023, 23.858], [6.035, 6.73, 23.484], [0.813, 9.258, 20.269], [7.778, 8.022, 23.86], [4.295, 3.508, 20.154], [2.428, 3.745, 18.178], [7.447, 5.197, 18.566], [8.089, 8.133, 15.652], [9.471, 4.95, 16.336], [5.427, 7.385, 12.379], [6.124, 8.876, 18.051], [0.581, 6.018, 16.758], [0.824, 0.147, 17.35], [1.077, 9.786, 12.397], [7.62, 5.605, 16.588], [2.465, 6.343, 15.055], [6.867, 1.37, 11.298], [1.592, 0.58, 15.004], [0.651, 1.642, 12.802], [6.657, 1.367, 14.364], [5.927, 7.102, 14.857]]}, "run_times": ["melt and quench of 2 cells with the learned potential PET-MAD, 64 runs (160 atoms): 1,938 to 5,224 s each on 4 vCPUs (AMD EPYC, Intel Xeon).", "r²SCAN relaxation, 127 runs (160 atoms): 118 to 1,087 s each on 16 vCPUs (AMD EPYC, Intel Xeon).", "HSE06 single point, 4 runs (160 atoms): 480 to 941 s each on 16 vCPUs (AMD EPYC, Intel Xeon)."]}